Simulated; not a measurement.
{"formula": "Hf3Fe8In", "space_group": "R3m", "property": "relaxed structure and formation energy", "method": {"name": "r²SCAN", "program": "dft", "known_error": "On magnetic metals in our tests, it missed measured formation enthalpies by 0.08 eV per atom and volumes by 2% on average. Its competing phases and elements may have used any of our builds. Put on one zero, their energies agreed within 0.13 meV per atom in nine of ten, but about one magnetic run in fifty ended in another state."}, "notes": ["A learned potential took the relaxation's first steps, and DFT finished it. No distortion of lower symmetry was looked for, except any that an order of spins or orbitals brings, so the crystal may be unstable against one.", "The values with spin–orbit coupling rest on a further run, with no atom moved and the spins started along c. All the others leave it out.", "The hull is built from a list of measured and predicted phases of these elements, in the same method. Most of those were relaxed by a learned potential and then loosely by DFT, which in a few left the potential's cell as it was.", "In our tests the cohesive energies of 22 transition metals missed by 0.4 eV per atom on average, and a compound carries its elements' errors in proportion.", "The states at the Fermi level are averaged over about 0.1 eV.", "A label such as Hf1 counts that element's sites, in the structure's order.", "Our list of phases has no other structure of this formula, so none was compared.", "r²SCAN puts the magnetic metals Cr, Fe and Co too low in energy beside many of their compounds, so one that has been made can seem unstable, most of all where that element is among its competing phases. In our tests, the formation energies of CoSb, Co₂P, Zr₂Co, HfCo₂, FeGe, FeSi and Cr₃Si lay about 0.1 to 0.2 eV per atom above measured ones, but those of Pt's alloys with Cr or Fe (CrPt₃, FePt, FePt₃ and Fe₃Pt) lay about as far below.", "r²SCAN can give a metal moments that are too large, or that the real one lacks, and can choose the wrong order."], "values": {"formation_energy_eV_per_atom": -0.186, "energy_above_hull_meV_per_atom": 12, "cohesive_energy_eV_per_atom": 5.09, "band_gap_eV": 0.0, "states_at_fermi_level_per_eV_per_atom": 0.63, "unenhanced_sommerfeld_coefficient_mJ_per_K2_per_mol_of_atoms": 1.49, "density_g_per_cm3": 10.52, "volume_Å3_per_atom": 14.43, "magnetic_order": "ferrimagnetic", "kind_of_order_is_decided_in_this_method": true, "net_moment_μB_per_formula_unit": 15.65, "formation_energy_with_spin_orbit_eV_per_atom": -0.19, "band_gap_with_spin_orbit_eV": 0.0, "states_at_fermi_level_with_spin_orbit_per_eV_per_atom": 0.61, "dimensions_of_bonding": 3, "is_polar": true, "nearest_neighbours_Å": {"Fe–Fe": 2.47, "Hf–Fe": 2.88, "Fe–In": 2.91}, "neighbours": {"Hf1": "12 Fe (6 at 2.91 and 6 at 2.93 Å), 3 In at 3.02 Å and 1 Hf at 3.06 Å", "Hf2": "12 Fe (3 at 2.89, 6 at 2.90 and 3 at 2.91 Å) and 4 Hf (3 at 3.05 and 1 at 3.06 Å)", "Hf3": "12 Fe (6 at 2.88, 3 at 2.92 and 3 at 2.93 Å), 1 In at 3.03 Å and 3 Hf at 3.05 Å", "Fe1": "6 Fe (3 at 2.49 and 3 at 2.50 Å), 3 Hf at 2.91 Å and 3 In at 2.91 Å [icosahedron]", "Fe2": "6 Fe (3 at 2.47 and 3 at 2.48 Å) and 6 Hf (3 at 2.91 and 3 at 2.92 Å) [icosahedron]", "Fe3": "6 Fe (3 at 2.47, 1 at 2.49 and 2 at 2.50 Å), 5 Hf (2 at 2.90 and 3 at 2.93 Å) and 1 In at 2.91 Å [icosahedron]", "Fe4": "6 Fe (2 at 2.47, 1 at 2.48 and 3 at 2.50 Å), 4 Hf (2 at 2.88, 1 at 2.89 and 1 at 2.91 Å) and 2 In at 2.94 Å [icosahedron]", "In": "12 Fe (6 at 2.91 and 6 at 2.94 Å) and 4 Hf (3 at 3.02 and 1 at 3.03 Å)"}, "lowest_mixture_of_other_formulas": [{"formula": "HfFe5", "space_group": "F-43m", "share_of_atoms": 0.467, "formation_energy_eV_per_atom": -0.133, "structure_is_by_analogy": true}, {"formula": "HfFe2", "space_group": "Fd-3m", "share_of_atoms": 0.417, "formation_energy_eV_per_atom": -0.256, "structure_is_from": "the Materials Project"}, {"formula": "Hf2In5", "space_group": "P4/mbm", "share_of_atoms": 0.117, "formation_energy_eV_per_atom": -0.251, "structure_is_from": "the Materials Project"}], "energy_above_that_mixture_meV_per_atom": 12}, "structure": {"cell": {"a": 4.965, "c": 24.339}, "sites": [["Hf", "3a", 0, 0, 0], ["Hf", "3a", 0, 0, 0.1259], ["Hf", "3a", 0, 0, 0.5025], ["Fe", "3a", 0, 0, 0.3136], ["Fe", "3a", 0, 0, 0.8132], ["Fe", "9b", 0.1656, 0.8344, 0.3975], ["Fe", "9b", 0.1676, 0.8324, 0.8959], ["In", "3a", 0, 0, 0.627]], "relaxed_in": "r²SCAN", "before_relaxation": {"source": "a guess, made by putting other elements into a known structure and scaling its cell", "space_group": "R3m", "cell": {"a": 4.912, "c": 24.026}, "sites": [["Hf", "3a", 0, 0, 0], ["Hf", "3a", 0, 0, 0.1272], ["Hf", "3a", 0, 0, 0.5068], ["Fe", "3a", 0, 0, 0.315], ["Fe", "3a", 0, 0, 0.8153], ["Fe", "9b", 0.167, 0.833, 0.3981], ["Fe", "9b", 0.1672, 0.8328, 0.899], ["In", "3a", 0, 0, 0.63]]}}, "notes_on_the_results": {"notes": ["The formation energy is relative to hcp Hf, ferromagnetic bcc Fe and tetragonal In."]}, "run_times": {"relaxation_and_ground_state": ["The learned potential PET-OMat, first guess at the structure, which DFT may not use (12 atoms): 7 s on 4 vCPUs (AMD EPYC).", "r²SCAN single point, 2 runs (12 atoms, spin-polarised): 55 s (64 k-points) and 99 s (256 k-points, light settings) on 4 vCPUs (Intel Xeon).", "r²SCAN relaxation, 4 runs (spin-polarised): from 19 s (12 atoms, 256 k-points, 2 steps) to 71 s (24 atoms, 120 k-points, 6 steps) on 16 vCPUs (AMD EPYC), summing to 3.2 min.", "r²SCAN single point, 9 runs (12 atoms, 256 k-points, light settings): from 22 s to 73 s (spin-polarised) on 4 vCPUs (Intel Xeon), summing to 6.8 min.", "r²SCAN single point, 17 runs (spin-polarised): from 18 s (24 atoms, 128 k-points, light settings) to 74 s (12 atoms, 256 k-points, light settings) on 16 vCPUs, summing to 9.3 min.", "r²SCAN single point with band energies (12 atoms, 512 k-points, bands at 150 k-points, spin-polarised): 35 s on 16 vCPUs (AMD EPYC).", "r²SCAN single point with density of states (12 atoms, 108 k-points, 864-point k-mesh for the density of states, spin-polarised): 21 s on 16 vCPUs (AMD EPYC).", "r²SCAN+SOC single point with density of states (12 atoms, 108 k-points, 864-point k-mesh for the density of states): 47 s on 16 vCPUs (AMD EPYC).", "Together these used 4.4 vCPU-hours."]}}